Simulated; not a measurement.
{"material": "amorphous Hf₅₁Ta₄₉ oxide", "family": "amorphous high-κ oxides", "design": {"base": "Hf", "second": "Ta", "second_percent": 49, "third": null, "third_percent": 0, "fourth": null, "fourth_percent": 0, "nitrogen": 0}, "nominal_atomic_percent": {"Hf": 15.72, "O": 69.18, "Ta": 15.1}, "method": "One cell of this glass, which learned potentials quenched from the melt and DFT then relaxed. One cell's values scatter about the glass's. Springs kept the hot anions from pairing. So fast a quench leaves more disorder than a real glass has, and the composition may really crystallise or unmix. VASP then calculated the cells in r²SCAN+rVV10 at one k-point, without spin. A cell counts as relaxed if no force is over 0.15 eV/Å. A learned potential proposes how the ions follow a strain or a field, and directions in which it slides are pinned. That can leave one cell's modulus a fifth too high. The moduli are Voigt's averages, an upper bound. Neighbours are counted within 1.32 times the cation's usual distance to its three nearest anions, and their means are over the cations. The mean bond length averages each kind of bond's median. The formation energy is from the elements' crystals and molecules, whose runs had their own cutoff and k-meshes, with no correction. The electrons' responses are plain r²SCAN's. The spectrum is of independent electrons on a finer mesh, with the empty bands raised by HSE06's shift. Tauc's line is fitted where α is 30,000 to 200,000 per cm, and no gap is given where it ends well below the cells' lowest transitions. The index is at 633 nm, from ε∞ in a finite field, with that spectrum's dispersion.", "check_against_measurements": {"summary": "Against measurements on dense films and bulk glasses of oxides and oxynitrides, this method's mean error, and its root-mean-square error in a change, were: density 1% low and 5% (45 cases); Young's modulus 18% low and 21% (29 cases); index 1% high and 3% (34 cases); dielectric constant κ 3% low and 37% (76 cases); Tauc gap 13% low and 23% (31 cases, and 1 with no value). Over amorphous materials of all sorts, they were 1% high and 2% for 50 bond lengths, and 1% high and 13% for 53 coordination numbers. No formation energy or thermal conductivity was compared.", "properties": {"density": {"bar": "met", "least_change_taken_as_resolved": "12%"}, "Young's modulus": {"bar": "missed, with an error in a change of 21% (23% among films), against a bar of 11% and 64% for predicting no change", "least_change_taken_as_resolved": "26%"}, "refractive index": {"bar": "missed, with an error in a change of 4.1% among films, against a bar of 3.5% and 19% for predicting no change", "least_change_taken_as_resolved": "7%"}, "dielectric constant κ": {"bar": "missed, with an error in a change of 37% (45% among films), against a bar of 15% and 90% for predicting no change", "least_change_taken_as_resolved": "57%"}, "Tauc gap": {"bar": "missed, with an error in a change of 23%, against a bar of 9% and 39% for predicting no change", "least_change_taken_as_resolved": "26%"}, "mean bond length": {"bar": "missed, with an error in a change of 2.7% among films, against a bar of 2% and 22% for predicting no change", "least_change_taken_as_resolved": "4%"}, "mean coordination number": {"bar": "missed, with an error in a change of 13% (15% among films), against a bar of 10% and 69% for predicting no change", "least_change_taken_as_resolved": "17%"}}}, "atoms_in_the_cell": {"Hf": 16, "O": 67, "Ta": 14}, "density_g_per_cm3": 8.874, "youngs_modulus_gpa": 135.104, "mean_coordination": 6.533, "mean_bond_length_angstrom": 2.068, "formation_energy_ev_per_atom": -3.398, "static_dielectric_constant": 17.989, "refractive_index": 2.127, "tauc_gap_ev": 4.753, "bulk_modulus_gpa": 118.55, "shear_modulus_gpa": 51.564, "electronic_dielectric_constant": 4.365, "hse06_gap_between_levels_at_gamma_ev": 4.696, "failures": [], "structure_from_the_learned_potential": {"cubic_cell_side_angstrom": 10.875, "positions_angstrom": {"Hf": [[8.172, 8.083, 5.718], [5.004, 10.381, 2.665], [1.042, 10.542, 1.475], [2.001, 4.597, 6.849], [10.702, 4.35, 9.989], [5.813, 2.376, 0.781], [5.094, 9.245, 5.901], [6.227, 5.526, 4.832], [5.237, 5.485, 1.619], [10.198, 8.486, 10.331], [0.69, 2.569, 4.247], [4.388, 7.216, 8.978], [3.587, 1.677, 6.622], [9.85, 5.553, 6.46], [3.101, 3.784, 10.115], [7.47, 7.704, 1.621]], "O": [[4.829, 2.487, 9.823], [3.003, 6.288, 7.757], [3.615, 3.438, 7.778], [2.685, 0.289, 5.499], [5.001, 0.17, 6.905], [1.957, 2.241, 10.546], [2.993, 0.776, 8.467], [4.41, 9.113, 9.829], [0.999, 6.582, 2.703], [4.987, 2.331, 5.269], [0.806, 8.563, 8.575], [10.41, 2.139, 9.772], [0.452, 0.756, 7.594], [6.822, 4.025, 1.532], [8.419, 7.213, 10.432], [8.622, 9.854, 10.418], [6.016, 6.817, 0.428], [6.049, 1.48, 2.683], [1.55, 8.734, 5.596], [6.326, 2.295, 7.65], [2.22, 2.858, 5.695], [7.071, 4.59, 9.218], [0.687, 6.294, 7.127], [0.109, 4.099, 5.802], [9.578, 9.595, 6.132], [1.6, 4.782, 0.324], [7.213, 3.6, 4.123], [4.734, 0.551, 0.823], [0.025, 6.481, 10.419], [2.92, 10.086, 2.354], [4.545, 5.165, 9.484], [0.06, 10.523, 10.151], [2.363, 10.734, 10.713], [4.251, 3.79, 1.014], [1.355, 4.044, 8.697], [3.746, 8.535, 7.306], [8.652, 0.653, 8.306], [6.303, 7.127, 8.379], [9.498, 8.303, 1.474], [6.085, 0.128, 9.371], [0.97, 8.576, 0.724], [1.858, 3.851, 3.128], [1.345, 0.841, 3.261], [7.609, 1.746, 0.143], [2.878, 7.122, 10.299], [7.008, 9.517, 6.813], [8.076, 5.861, 5.528], [10.167, 7.137, 5.041], [4.513, 5.061, 3.671], [8.384, 8.324, 3.692], [8.854, 7.262, 7.551], [10.103, 0.681, 1.372], [9.164, 6.007, 2.573], [6.123, 7.544, 5.385], [9.441, 4.054, 0.667], [3.92, 9.109, 4.244], [6.261, 9.202, 1.871], [9.468, 4.972, 8.456], [9.891, 3.256, 3.264], [10.335, 1.285, 5.111], [5.65, 4.85, 6.66], [5.919, 10.677, 4.465], [0.473, 9.295, 3.225], [2.426, 5.873, 5.224], [3.334, 6.38, 1.834], [6.611, 6.33, 2.91], [7.815, 1.118, 5.868]], "Ta": [[9.146, 0.775, 10.636], [6.808, 0.411, 7.717], [2.137, 9.971, 4.216], [8.664, 4.248, 2.327], [1.656, 6.718, 0.678], [9.719, 0.459, 6.605], [1.818, 7.839, 7.239], [7.876, 6.32, 8.922], [5.577, 3.908, 8.267], [1.195, 0.965, 9.381], [4.182, 0.011, 9.94], [10.217, 7.687, 3.227], [2.607, 5.459, 3.456], [6.551, 1.816, 4.534]]}}, "structure_relaxed_by_dft": {"cubic_cell_side_angstrom": 10.653, "positions_angstrom": {"Hf": [[8.045, 8.048, 6.03], [5.051, 9.962, 2.142], [1.292, 10.563, 1.075], [1.553, 3.871, 6.746], [10.248, 4.554, 9.519], [5.74, 2.043, 0.347], [4.85, 9.094, 5.82], [6.15, 5.351, 5.152], [5.444, 4.984, 1.904], [9.869, 8.671, 9.018], [0.758, 2.258, 3.856], [3.7, 7.001, 8.792], [3.858, 1.692, 6.119], [9.467, 5.006, 5.656], [2.737, 3.764, 0.241], [7.802, 7.345, 1.835]], "O": [[4.036, 2.351, 9.627], [2.274, 5.888, 7.672], [3.465, 3.437, 7.164], [3.0, 10.568, 5.324], [4.674, 10.6, 7.276], [1.648, 2.017, 0.379], [2.702, 1.084, 7.858], [4.136, 8.951, 9.217], [1.452, 6.685, 2.593], [5.262, 3.172, 4.769], [0.864, 8.289, 7.759], [10.036, 2.526, 9.657], [0.43, 2.093, 7.248], [6.823, 3.366, 2.42], [8.327, 7.675, 10.563], [8.389, 9.902, 9.58], [6.48, 6.131, 0.604], [5.94, 1.001, 2.745], [1.647, 8.158, 4.719], [5.668, 2.351, 7.21], [2.314, 2.553, 5.181], [6.261, 3.576, 9.758], [10.471, 4.878, 7.428], [0.031, 3.516, 5.241], [9.399, 9.557, 6.683], [1.044, 4.985, 0.363], [7.786, 3.847, 4.743], [4.626, 0.293, 0.462], [10.484, 6.661, 9.65], [2.963, 9.442, 1.913], [3.878, 4.993, 9.542], [10.554, 0.148, 8.592], [2.191, 10.63, 9.916], [4.476, 3.259, 1.35], [1.565, 3.555, 8.951], [3.456, 7.921, 6.743], [8.33, 1.351, 8.024], [5.688, 6.854, 8.734], [9.881, 7.297, 1.834], [6.041, 0.682, 9.149], [0.462, 8.837, 0.087], [1.896, 3.725, 2.755], [1.868, 0.791, 2.926], [7.651, 1.616, 0.596], [2.582, 7.228, 10.431], [6.758, 9.501, 6.645], [7.831, 6.032, 6.06], [10.324, 6.982, 5.63], [4.528, 5.476, 3.78], [8.661, 8.144, 3.957], [8.372, 7.576, 8.033], [10.103, 0.494, 0.778], [9.725, 5.516, 3.647], [6.03, 7.488, 5.351], [9.059, 4.739, 0.901], [4.312, 9.098, 3.866], [6.533, 8.793, 1.9], [8.317, 4.976, 8.978], [9.666, 2.689, 2.854], [10.638, 0.717, 4.957], [5.518, 4.999, 6.984], [5.639, 0.711, 5.265], [0.525, 9.303, 2.91], [1.935, 5.484, 5.161], [3.486, 5.463, 1.542], [7.084, 5.808, 3.059], [8.001, 1.303, 5.622]], "Ta": [[8.89, 0.965, 10.082], [6.648, 0.722, 7.272], [2.35, 9.722, 3.769], [8.654, 4.214, 2.592], [0.926, 6.981, 0.542], [9.758, 0.762, 6.605], [1.583, 7.204, 6.493], [7.392, 6.508, 9.407], [4.968, 3.851, 8.4], [1.217, 1.568, 9.062], [4.03, 0.119, 9.158], [10.491, 7.625, 3.638], [2.608, 5.319, 3.316], [6.653, 2.111, 4.219]]}}, "run_times": ["melt and quench on the learned potential PET-MAD-S 1.6, 4 runs (104 atoms): 3,476 to 7,480 s each on 4 vCPUs (AMD EPYC, Intel Xeon).", "r²SCAN+rVV10 relaxation in VASP, 6 runs (97 to 104 atoms): 465 to 3,005 s each on 16 vCPUs (AMD EPYC, Intel Xeon).", "r²SCAN response to a field in VASP, 4 runs (97 to 104 atoms): 1,096 to 2,195 s each on 16 vCPUs (AMD EPYC, Intel Xeon).", "r²SCAN+rVV10 force constants in VASP, 4 runs (97 to 104 atoms): 610 to 1,033 s each on 16 vCPUs (AMD EPYC, Intel Xeon).", "r²SCAN+rVV10 elastic constants in VASP, 6 runs (97 to 104 atoms): 744 to 1,402 s each on 16 vCPUs (AMD EPYC, Intel Xeon).", "HSE06 levels in VASP, 4 runs (97 to 104 atoms): 183 to 385 s each on 16 vCPUs (AMD EPYC, Intel Xeon).", "r²SCAN optical spectrum in VASP, 4 runs (97 to 104 atoms): 571 to 793 s each on 16 vCPUs (AMD EPYC, Intel Xeon).", "melt and quench on the learned potential PET-MAD-S 1.6 (with VASP's single points, to correct its pressure), 2 runs (97 atoms): 3,775 to 5,157 s each on 4 vCPUs (AMD EPYC, Intel Xeon)."]}